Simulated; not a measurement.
{"formula": "La4RhZn", "space_group": "F-43m", "property": "Bader charges", "method": {"name": "r²SCAN, with Bader's analysis of the density", "program": "our DFT code", "known_error": "In our tests on over 100 crystals, our DFT code's and VASP's mean charges of an element differed by 0.01 e in the median, and by about 0.3 e at most, in perchlorates, where our DFT code's match a calculation with all the electrons."}, "notes": ["Sites are numbered by element in the order of the structure's list, and are given only where an element's atoms differ by 0.05 e or more.", "A Bader charge is not an oxidation state: in a salt it's usually smaller, and in an alloy it also counts how the atoms share the space.", "Our own script averages the atoms' charges, and gives any maximum of the density on a bond between two like atoms of a non-metal or metalloid to those atoms.", "Electrons between the atoms, as in an electride, count as an atom's unless the density has a maximum there."], "values": {"mean_charges_e": {"La": 0.76, "Rh": -1.92, "Zn": -1.09}, "charges_of_unlike_sites_e": {"La1": 1.01, "La2": 0.51, "La3": 0.84}, "mean_basin_volumes_Å3": {"La": 29.0, "Rh": 29.1, "Zn": 29.2}, "electrons_outside_the_atoms_per_formula_unit": 0.03}, "structure": {"cell": {"a": 14.08}, "sites": [["La", "16e", 0.1003, 0.1003, 0.1003], ["La", "24f", 0.3116, 0, 0], ["La", "24g", 0.5563, 0.25, 0.25], ["Rh", "16e", 0.8911, 0.8911, 0.8911], ["Zn", "16e", 0.3252, 0.3252, 0.3252]], "relaxed_in": "r²SCAN", "starting_structure": "a calculated one from the Alexandria database"}, "ground_state": {"method": "r²SCAN", "program": "our DFT code", "energy_above_hull_meV_per_atom": 19, "magnetic_order": "none"}, "notes_on_the_results": {"notes": ["The density has maxima away from the nuclei, whose 0.03 electrons per formula unit belong to no atom."]}, "run_times": {"this_property": ["Our DFT code, r²SCAN single point with Bader charges (24 atoms, 5×5×5 k-mesh): 2.1 min on 4 vCPUs (Intel Xeon)."]}}